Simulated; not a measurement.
{"film": "amorphous In–Ga–Sn oxide (In:Ga:Sn = 4:1:1)", "defect": "one added H", "series": "Added H atoms in amorphous In–Ga–Sn oxide (In:Ga:Sn = 4:1:1), from site to site", "method": "Plane-wave PAW DFT in our DFT code, at the one k-point (¼, ¼, ¼) and at the film's own fixed lattice. r²SCAN found the structures, with the middle of a smooth cutoff at 330 eV in the searches and then at 540 eV. HSE06, DD-PBE0 and HISS are single points at those structures, at 510 eV. DD-PBE0 has 1/ε∞ = 0.254 of exact exchange, by the film's calculated ε∞, and HISS is a double range-separated hybrid. An even number of electrons was relaxed without spin, and then tested for a lower magnetic state in r²SCAN, but in the hybrids only at saddles with a narrow gap. \"HSE06, relaxed\" is no single point, but has each structure converged again in HSE06. At each charge DFT relaxed starting structures about the site, and for a full shell that stayed there a learned potential proposed more. The lowest form at the site was taken, which needn't be the lowest in the cell. Where hops were searched, it then settled, step by step, into any lower minimum that it reaches with its electrons kept, either over less than 0.2 eV or, if that minimum is no hop away, by a way no higher than its lowest hop. Values are for the settled form unless they say otherwise. H was searched throughout one sphere, of radius 3.5 Å about an O, so its forms lie at different places. At +1 it's a hydroxyl. At −1 it was searched as H⁻ on metal, and separately as a hydroxyl beside two electrons that metals trap within 4.2 Å of the H, and a level takes the lower of those in each method unless it says otherwise. That second search mostly began by drawing two metals together as the O between them made way, or by making room for a lone pair on any Sn, Sb or Ge. It had no learned potential, hops or settling, so how fast its form arises is unknown, and charge 0 wasn't started from it. A hop moves an O or H by over 1.5 Å to another site, or changes what an H is bonded to. It keeps any trapped electrons at every minimum and saddle on its way, and in r²SCAN has a barrier back of at least 0.15 eV. Its barrier is r²SCAN's highest saddle over the start, with no zero-point energy or correction for images. Where it has several, those within 0.1 eV of that one were tested too, and some lower ones, as where its prefactor is large. Its rate adds the waiting time over any of them that lengthens the wait by a quarter or more in some method. An untested one may still be the slowest. A rate is along that one way, and counts no time in any minimum but the start. A hop's end may fall further. A single hop may be undone, so these aren't the activation energies of diffusion. Climbing-image nudged elastic bands (NEBs) ran towards the likeliest neighbouring minima. A saddle was sought at each hump, and any that converged was relaxed down both sides, until saddles, or NEBs with no hump, joined the two ends, or a few rounds had run. The lowest hops found are given, with each sort of end in turn. Rates are from harmonic transition-state theory with quantum modes and no thermal expansion, times Skodje and Truhlar's tunnelling factor for a parabolic barrier. A prefactor is one saddle's rate divided by exp(−barrier/kT), so it includes the zero-point energy, which the barrier leaves out. Every method's rate has r²SCAN's prefactor, in which any other mode within 15 cm⁻¹ of zero counts as 15. The modes are the whole cell's, at the lower cutoff. Structures and charges are r²SCAN's. A metal counts as bonded to O and to H within 2.65 and 2.45 Å for In, 2.35 and 2.2 Å for Ga and 2.6 and 2.35 Å for Sn. A bond to O is broken or made if it passes that by 0.15 Å on both sides. Coordinates are in Å from the O, the vacant site, the H or the middle of two H.", "film's_making": "The film is modelled by 6 cubic and periodic cells of 155 atoms, with no surface and no hydrogen of their own. They're fully oxidised (In at +3, Ga at +3, Sn at +4), so no cation dopes them, and they have no carriers. A learned potential cooled each from a melt, at 30 K/ps from 1,900 to 700 K, at no pressure. Its cations began mixed at random, and cells so small can't show whether they would separate. r²SCAN relaxed the cells to zero pressure, though a cube keeps a shear stress, mostly of 1 to 2 GPa, and aged them: it put a vacancy (neutral, and +2) or a proton at each O, or a hydride beside each metal atom, relaxed, undid that and relaxed again, and kept forms that were over 0.04 eV lower with no O–O or metal–metal bond. A wider search can still find lower ones. A sputtered or ALD film isn't made so, and its structure may differ.", "known_errors": "A random sample of defects was repeated, across some tens of amorphous oxides of In or Sn with various other cations. At the same structures, 55 r²SCAN barriers differed in VASP by 0.04 eV (root mean square; 5% of their mean). Against the RPA at the same structures, 227 barriers differed by 14% of their mean in r²SCAN, 8% in HSE06, 7% in DD-PBE0 and 18% in HISS (root mean squares). On average r²SCAN's were 7% lower, and HISS's 7% higher. The following tests are of the same methods in amorphous In–Ga–Zn oxides, and not in this film. At 34 sites r²SCAN's search was repeated with twice the effort and another seed. Of their 50 lowest barriers, 37 stayed within 0.05 eV. The rest moved by a median of 24%, and three several-fold, mostly as the defect began in another form. At the full cutoff and with opposite finite differences, 12 hops' r²SCAN prefactors moved by 0.08 of a decade (root mean square; 20%), but the harmonic approximation itself wasn't tested. Converged again in cells eight times as large, in r²SCAN at the lower cutoff, 61 barriers moved by 0.10 eV (root mean square; 12% of their mean), and most where the defect rearranges the film widely. Nine more had saddles whose filled level lay over r²SCAN's conduction edge or within 0.3 eV of it, and at least four of those ionised. Even with their electrons kept at the defect, the nine fell by 25% on average (17% in HSE06 at those structures), and two by over 75%. ", "lab_check": "Nothing that this method gives for defects in this film has been checked against measurements. Against six measured amorphous oxides with Sn or Mg, HSE06's gaps were on average 31% too narrow, and HISS's and DD-PBE0's 12 and 15% off (root mean squares). What follows is of the same method in oxides of In, Ga and Zn alone. We found no measurement of single hops in a film, or of H⁻'s, so only H⁺'s long-range diffusion was tested. For H⁺ in crystalline In₂O₃, HSE06's diffusivity at 450 °C was 6 times the measured one, within our bar of 30 times, but its activation energy was 44% (0.21 eV) too high, which misses our bar of 25%. In amorphous InGaZnO₄, HSE06's diffusivity (a geometric mean of eight cells) was off from four measured ones by a factor of 12 (from the logarithms' root mean square), within the bar of 30, being about 12 times too low at 100 °C and 19 times too high at 400. Its activation energy was 54% (0.44 eV) over the slope through those four, which misses the bar of 25%, and the other methods' were 46 to 68% over. The search was widened after the first comparison, in which HSE06 had a factor of 14 and 61%. The four are from one study, by way of a later paper's figure, of films rich in H whose ratio we took to be 1:1:1, and don't lie on one line: deuterium's slope up to 200 °C is 0.89 eV, and H's from 300 °C is 1.29. In crystalline ZnO, where we set no bar as measured slopes disagree, HSE06's diffusivity at 300 °C was about 85 times two measured ones, which traps may lower. Models of films' anneals and transistors' drift that were built on like calculations have missed their tests against measurements.", "cell": {"atoms": "In40 Ga10 Sn10 O95", "side_Å": 12.58, "film's_density_g/cm³": 6.61}, "site": "cell 1, site 62, an O that was chosen at random, apart from its cell's others", "charges": [{"charge": "+1", "start": {"hydrogen_is": "a hydroxyl", "hydrogen": [{"nearest_O_Å": 1.001, "next_O_Å": 1.63, "between_those_O_Å": 2.62, "nearest_O's_metals": "In at 2.15 Å (6 O), In at 2.21 Å (6 O), In at 2.60 Å (7 O)", "Bader_charge_e": 0.62}]}, "search": "33 relaxations at neighbouring places, 66 NEBs and 90 saddles", "hops": [{"hop": "the proton moves to another O", "saddles_on_the_way": 2, "H_moves_Å": [2.99], "film's_change": {"furthest_move": "In by 1.26 Å", "move_over_0.5_Å": "2 In and 4 O", "bonds_broken": "8 In–O", "bonds_made": "5 In–O"}, "saddle": {"its_unstable_mode_moves_most": "H", "hydrogen": [{"nearest_O_Å": 1.027, "next_O_Å": 1.48, "between_those_O_Å": 2.47, "nearest_O's_metals": "Sn at 2.03 Å (6 O), In at 2.13 Å (5 O)", "Bader_charge_e": 0.61}], "atoms_within_3.5_Å_of_the_moving_H_xyz": "H 0.00 0.00 0.00; O 0.85 0.31 0.48; O -0.86 -0.78 -0.92; In 1.35 -1.73 0.18; In -1.89 1.05 -1.05; O -1.73 1.30 1.07; Sn 1.38 1.97 -0.56; O -0.44 2.50 -1.33; O 1.98 0.79 -2.14; O 1.16 -1.78 2.48; In -0.54 -2.08 -2.49; O 1.56 -2.23 -1.91; O 0.15 -3.38 0.76; O 0.94 3.21 0.97", "imaginary_wavenumber_cm⁻¹": 85}, "end": {"hydrogen_is": "a hydroxyl", "hydrogen": [{"nearest_O_Å": 1.02, "next_O_Å": 1.49, "between_those_O_Å": 2.51, "nearest_O's_metals": "In at 2.10 Å (6 O), In at 2.12 Å (6 O)", "Bader_charge_e": 0.61}]}, "end_over_the_start_eV": {"r²SCAN": 1.01, "HSE06": 0.95, "DD-PBE0": 0.96, "HISS": 0.94, "HSE06, relaxed": 0.97}, "barrier_eV": {"r²SCAN": 1.17, "HSE06": 1.16, "DD-PBE0": 1.17, "HISS": 1.22, "HSE06, relaxed": 1.19}, "barrier's_range_across_methods": {"eV": 0.06, "percent_of_their_mean": 5}, "zero-point_change_eV": -0.03, "rates": {"100 °C": {"prefactor_THz": 4.3, "log10_of_the_rate_per_second": {"r²SCAN": -3.1, "HSE06": -3.0, "DD-PBE0": -3.1, "HISS": -3.9, "HSE06, relaxed": -3.5}, "range_in_decades": 0.9, "H's_rate_over_D's": 1.2}, "250 °C": {"prefactor_THz": 3.7, "log10_of_the_rate_per_second": {"r²SCAN": 1.3, "HSE06": 1.4, "DD-PBE0": 1.3, "HISS": 0.8, "HSE06, relaxed": 1.1}, "range_in_decades": 0.6, "H's_rate_over_D's": 1.2}, "400 °C": {"prefactor_THz": 3.4, "log10_of_the_rate_per_second": {"r²SCAN": 3.8, "HSE06": 3.9, "DD-PBE0": 3.8, "HISS": 3.4, "HSE06, relaxed": 3.6}, "range_in_decades": 0.5, "H's_rate_over_D's": 1.1}}}, {"hop": "the proton moves to another O", "saddles_on_the_way": 5, "at_the_highest": "H turns on its O", "H_moves_Å": [5.14], "film's_change": {"furthest_move": "O by 1.01 Å", "move_over_0.5_Å": "4 O", "bonds_broken": "3 In–O and 1 Sn–O", "bonds_made": "2 In–O and 1 Sn–O"}, "saddle": {"its_unstable_mode_moves_most": "H", "hydrogen": [{"nearest_O_Å": 0.971, "next_O_Å": 1.97, "between_those_O_Å": 2.86, "nearest_O's_metals": "In at 2.15 Å (6 O), In at 2.16 Å (5 O), In at 2.27 Å (6 O)", "Bader_charge_e": 0.59}], "atoms_within_3.5_Å_of_the_moving_H_xyz": "H 0.00 0.00 0.00; O 0.25 -0.36 0.87; O 0.12 1.42 -1.37; In 0.70 -0.46 -2.14; O -2.32 0.28 0.21; In -1.18 0.95 1.82; O 0.11 -2.17 -0.99; In 2.00 0.64 1.63; In 0.53 -2.59 1.14; O 0.99 2.47 1.28; O -1.44 -0.38 -2.64; In -2.57 -1.82 -0.13; In -2.06 1.47 -1.95; O 2.81 -0.06 -1.85; O 2.55 -1.47 1.76; O 0.45 0.86 3.31", "imaginary_wavenumber_cm⁻¹": 103}, "end": {"hydrogen_is": "a hydroxyl", "hydrogen": [{"nearest_O_Å": 0.996, "next_O_Å": 1.75, "between_those_O_Å": 2.74, "nearest_O's_metals": "In at 2.16 Å (6 O), In at 2.18 Å (6 O), In at 2.54 Å (6 O)", "Bader_charge_e": 0.62}]}, "end_over_the_start_eV": {"r²SCAN": 0.32, "HSE06": 0.26, "DD-PBE0": 0.26, "HISS": 0.23, "HSE06, relaxed": 0.25}, "barrier_eV": {"r²SCAN": 1.33, "HSE06": 1.19, "DD-PBE0": 1.19, "HISS": 1.13, "HSE06, relaxed": 1.19}, "barrier's_range_across_methods": {"eV": 0.2, "percent_of_their_mean": 17}, "zero-point_change_eV": 0.03, "other_saddles_that_slow_it": [{"over_r²SCAN's_highest_eV": {"r²SCAN": -0.02, "HSE06": 0.0, "DD-PBE0": 0.0, "HISS": 0.04}, "imaginary_wavenumber_cm⁻¹": 66, "zero-point_change_eV": 0.01, "prefactor_THz": {"100 °C": 2.9, "250 °C": 2.8, "400 °C": 2.7}}], "rates": {"100 °C": {"prefactor_THz": 1.0, "log10_of_the_rate_per_second": {"r²SCAN": -6.0, "HSE06": -4.2, "DD-PBE0": -4.3, "HISS": -3.6, "HSE06, relaxed": -4.2}, "range_in_decades": 2.4, "H's_rate_over_D's": 1.0}, "250 °C": {"prefactor_THz": 1.3, "log10_of_the_rate_per_second": {"r²SCAN": -0.8, "HSE06": 0.5, "DD-PBE0": 0.4, "HISS": 0.9, "HSE06, relaxed": 0.5}, "range_in_decades": 1.7, "H's_rate_over_D's": 1.0}, "400 °C": {"prefactor_THz": 1.5, "log10_of_the_rate_per_second": {"r²SCAN": 2.1, "HSE06": 3.1, "DD-PBE0": 3.0, "HISS": 3.4, "HSE06, relaxed": 3.1}, "range_in_decades": 1.3, "H's_rate_over_D's": 1.0}}, "notes": ["Its rates, and H's over D's (in r²SCAN), count the other saddle given too, while the barrier and the prefactor beside them are those of r²SCAN's highest alone. A height over it is from single points at both saddles, as the search left them, with spin tested only at a narrow gap. Relaxed HSE06 takes HSE06's."]}, {"hop": "the proton moves to another O", "saddles_on_the_way": 2, "H_moves_Å": [3.12], "film's_change": {"furthest_move": "O by 0.74 Å", "move_over_0.5_Å": "3 O and 1 Sn", "bonds_broken": "3 In–O and 1 Sn–O", "bonds_made": "1 In–O and 1 Sn–O"}, "saddle": {"its_unstable_mode_moves_most": "H", "hydrogen": [{"nearest_O_Å": 1.202, "next_O_Å": 1.22, "between_those_O_Å": 2.35, "nearest_O's_metals": "In at 2.06 Å (6 O), In at 2.23 Å (6 O), In at 2.31 Å (5 O)", "Bader_charge_e": 0.59}], "atoms_within_3.5_Å_of_the_moving_H_xyz": "H 0.00 0.00 0.00; O -0.21 -1.07 0.51; O -0.33 1.12 -0.35; In -2.07 0.28 0.62; In -0.02 0.29 -2.30; In 1.25 -0.61 1.90; O 2.05 0.20 -1.36; O 0.67 1.54 2.23; In 0.76 2.79 0.51; O 0.51 -1.71 -2.40; In -0.35 -3.19 -0.14; O 2.58 -1.86 0.80; O -2.09 -2.34 -0.98; O -1.84 0.17 2.78; O -2.14 -0.08 -2.70", "imaginary_wavenumber_cm⁻¹": 893}, "end": {"hydrogen_is": "a hydroxyl", "hydrogen": [{"nearest_O_Å": 0.971, "next_O_Å": 2.08, "between_those_O_Å": 2.95, "nearest_O's_metals": "In at 2.11 Å (6 O), In at 2.20 Å (6 O), In at 2.42 Å (5 O)", "Bader_charge_e": 0.57}]}, "end_over_the_start_eV": {"r²SCAN": 1.04, "HSE06": 0.97, "DD-PBE0": 0.97, "HISS": 0.95, "HSE06, relaxed": 0.98}, "barrier_eV": {"r²SCAN": 1.33, "HSE06": 1.29, "DD-PBE0": 1.3, "HISS": 1.34, "HSE06, relaxed": 1.3}, "barrier's_range_across_methods": {"eV": 0.06, "percent_of_their_mean": 4}, "zero-point_change_eV": -0.1, "rates": {"100 °C": {"prefactor_THz": 140.0, "log10_of_the_rate_per_second": {"r²SCAN": -3.9, "HSE06": -3.2, "DD-PBE0": -3.4, "HISS": -4.0, "HSE06, relaxed": -3.5}, "range_in_decades": 0.8, "H's_rate_over_D's": 3.9}, "250 °C": {"prefactor_THz": 54.0, "log10_of_the_rate_per_second": {"r²SCAN": 0.9, "HSE06": 1.3, "DD-PBE0": 1.2, "HISS": 0.8, "HSE06, relaxed": 1.2}, "range_in_decades": 0.5, "H's_rate_over_D's": 2.6}, "400 °C": {"prefactor_THz": 33.0, "log10_of_the_rate_per_second": {"r²SCAN": 3.5, "HSE06": 3.9, "DD-PBE0": 3.8, "HISS": 3.5, "HSE06, relaxed": 3.8}, "range_in_decades": 0.4, "H's_rate_over_D's": 2.1}}}], "notes": ["It also shifts to and from a neighbouring place, over less than 0.2 eV and with too low a barrier back to count as a hop."]}, {"charge": "−1", "start": {"hydrogen_is": "H on metal", "hydrogen": [{"nearest_O_Å": 2.485, "its_metals": "Sn at 1.72 Å (4 O), In at 2.41 Å (6 O)", "Bader_charge_e": -0.37}]}, "search": "22 relaxations at neighbouring places, 11 NEBs and 22 saddles", "ionising": "It can give electrons to the conduction band, as it becomes a hydroxyl. In r²SCAN the lowest such way found has its top 0.55 eV over the start. That is only an upper bound, and has no rate, since the band lies well over its true edge at this k-point. That way is lower than any hop that was found at this charge, so in r²SCAN it would probably ionise first.", "hops": [{"hop": "H moves among the metals", "saddles_on_the_way": 2, "H_moves_Å": [4.16], "film's_change": {"furthest_move": "O by 1.23 Å", "move_over_0.5_Å": "4 O", "bonds_broken": "2 In–O and 1 Ga–O", "bonds_made": "1 In–O, 1 Ga–O and 1 Sn–O"}, "saddle": {"its_unstable_mode_moves_most": "H", "hydrogen": [{"nearest_O_Å": 2.452, "its_metals": "In at 1.73 Å (4 O), In at 2.02 Å (6 O)", "Bader_charge_e": -0.37}], "atoms_within_3.5_Å_of_the_moving_H_xyz": "H 0.00 0.00 0.00; In -1.59 0.29 -0.61; In 1.83 -0.35 0.77; O 1.58 1.86 0.18; O 1.94 -0.17 -1.50; O 0.21 -1.98 1.58; O -1.63 2.21 0.56; O -2.02 -1.82 -0.73; O 0.84 -2.82 -1.06; In 0.19 3.02 1.22; Sn -0.75 -3.20 0.06; O -0.26 1.75 -2.77; O -3.14 0.15 1.00; In 1.11 -1.59 -2.69; In 1.93 1.79 -2.13; O -0.55 1.76 2.89", "imaginary_wavenumber_cm⁻¹": 65}, "end": {"hydrogen_is": "H on metal", "hydrogen": [{"nearest_O_Å": 2.425, "its_metals": "In at 1.89 Å (6 O), In at 1.95 Å (5 O)", "Bader_charge_e": -0.44}]}, "end_over_the_start_eV": {"r²SCAN": 0.48, "HSE06": 0.27, "DD-PBE0": 0.27, "HISS": 0.08, "HSE06, relaxed": 0.27}, "barrier_eV": {"r²SCAN": 0.65, "HSE06": 0.45, "DD-PBE0": 0.45, "HISS": 0.26}, "barrier's_range_across_methods": {"eV": 0.38, "percent_of_their_mean": 85}, "zero-point_change_eV": 0.05, "other_saddles_that_slow_it": [{"over_r²SCAN's_highest_eV": {"r²SCAN": -0.3, "HSE06": -0.14, "DD-PBE0": -0.14, "HISS": 0.03}, "imaginary_wavenumber_cm⁻¹": 130, "zero-point_change_eV": -0.02, "prefactor_THz": {"100 °C": 5.8, "250 °C": 4.7, "400 °C": 4.2}}], "rates": {"100 °C": {"prefactor_THz": 0.6, "log10_of_the_rate_per_second": {"r²SCAN": 3.1, "HSE06": 5.7, "DD-PBE0": 5.7, "HISS": 8.1}, "range_in_decades": 5.1, "H's_rate_over_D's": 1.2}, "250 °C": {"prefactor_THz": 0.77, "log10_of_the_rate_per_second": {"r²SCAN": 5.7, "HSE06": 7.6, "DD-PBE0": 7.6, "HISS": 9.2}, "range_in_decades": 3.6, "H's_rate_over_D's": 1.1}, "400 °C": {"prefactor_THz": 0.86, "log10_of_the_rate_per_second": {"r²SCAN": 7.1, "HSE06": 8.6, "DD-PBE0": 8.6, "HISS": 9.8}, "range_in_decades": 2.7, "H's_rate_over_D's": 1.1}}, "notes": ["At the saddle, a run in relaxed HSE06 failed.", "Its rates, and H's over D's (in r²SCAN), count the other saddle given too, while the barrier and the prefactor beside them are those of r²SCAN's highest alone. A height over it is from single points at both saddles, as the search left them, with spin tested only at a narrow gap."]}]}], "note_on_the_runs": "A run of rough relaxations has up to four, with the time of all and the steps of the longest.", "run_times": ["rough r²SCAN relaxations of a search, in our DFT code, 16 runs (156 atoms): 199 to 1,635 s each on 4 vCPUs (AMD EPYC, Intel Xeon).", "rough r²SCAN bands, with their saddles and descents, in our DFT code, 77 runs (156 atoms): 306 to 6,288 s each on 4 vCPUs (AMD EPYC, AMD EPYC 9755, Intel Xeon).", "r²SCAN saddle search and single point, in our DFT code, 5 runs (156 atoms): 179 to 406 s each on 8 vCPUs (AMD EPYC, AMD EPYC 9755).", "single points in HSE06, DD-PBE0, HISS, with the search for lower states, in our DFT code, 8 runs (156 atoms): 37 to 42 s each on one H100.", "HSE06 saddle search and single point, in our DFT code, 3 runs (156 atoms): 28 to 38 s each on one H100.", "r²SCAN relaxation and single point, in our DFT code, 4 runs (156 atoms): 216 to 593 s each on 8 vCPUs (AMD EPYC, AMD EPYC 9755, Intel Xeon).", "HSE06 relaxation and single point, in our DFT code, 4 runs (156 atoms): 22 to 46 s each on one H100.", "the whole cell's rough r²SCAN force constants, by finite differences, in our DFT code, 11 runs (156 atoms): 147 to 175 s each on one H100.", "single points in r²SCAN, HSE06, DD-PBE0, HISS, with the search for lower states, in our DFT code, 7 runs (156 atoms): 47 to 59 s each on one H100."]}